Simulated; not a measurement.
{"material": "a (001) superlattice of anatase TiO₂ and HfO₂, with 2 and 1 planes of cations in turn, stress-free", "wanted": "its permittivity, soft modes and gap, as a capacitor's dielectric", "series": ["a (001) superlattice of anatase TiO₂ and HfO₂, stress-free: the number of planes of each changes", "a (001) superlattice of anatase TiO₂ and another oxide, with 2 and 1 planes of cations in turn, stress-free: that oxide changes", "a (hkl) superlattice of anatase TiO₂ and HfO₂, with 2 and 1 planes of cations in turn, stress-free: the layers' plane changes"], "method": "Plane-wave PAW DFT in VASP 6.6.1 (a patched build, r10), at 0 K and without spin, in a neutral periodic cell, Ti₈Hf₄O₂₄. It has a cutoff of 600 eV, mostly the GW potentials, a correction for Pulay stress, and 16 k-points, moved a quarter of a step off Γ. The learned potential PET-MAD searched for distortions from 34 shaken starts, and PBEsol relaxed its lowest 2 minima and went on from the lowest. Each functional relaxed the atoms and the lattice itself, and went on downhill wherever a vibration at Γ was unstable, alone or with a strain, whose stiffness was taken from the learned potential. So only distortions with this cell's period were tried. Force constants are by central differences: along all 105 directions in PBEsol, and along the soft and polar ones (20 in r²SCAN+rVV10 and 21 in the LDA) in the others, with PBEsol's between the rest. Optical permittivities and Born charges are by perturbation theory, which VASP doesn't have for meta-GGAs. So each permittivity that is labelled r²SCAN+rVV10 has that functional's structure and forces, but PBEsol's optical part and Born charges on that structure. For fields of 1 MV/cm, the atoms are relaxed at fixed strain under the field's forces on their zero-field Born charges, with the symmetry that the field leaves. Gaps are on a finer mesh through Γ. A hybrid's is for the r²SCAN+rVV10 structure, as PBEsol's gap there plus the hybrid's change from it on a coarse mesh. The dielectric-dependent hybrid is PBE0 with its share of exact exchange set to 1 over PBEsol's mean optical permittivity there.", "definitions": "Permittivities are relative and at fixed strain, for one domain with classical ions at 0 K, and have no part from moving walls, hopping defects or carriers. a, b and c are the conventional axes of the ideal anatase structure, as this cell deforms them. Where it shears them, values along a, b and c are along the three perpendicular directions that lie nearest to them. A mean is a third of the trace. A numerical range is for every force constant being 0.1 eV/Å² stiffer or softer, and a permittivity is given as over a value where a direction that carries a dipole is too flat to resolve. The permittivity between two fields is the change in electric displacement over the change in field, each applied to the relaxed cell. An axis's soft mode is the lowest transverse vibration that gives at least a tenth of the ions' permittivity along it, or else the one that gives most. Where several give about a tenth, a slight change in the forces can change which that is. A negative frequency is an imaginary one. A polar distortion is one that allows a polarisation which the ions on their ideal sites wouldn't, and may be only a dopant's off-centring. Shifts are from the nearest ideal sites, less the anions' mean shift. Their polarisation has no part from the electrons, and includes that of the atoms that move around a dopant or vacancy, which isn't ferroelectricity. Space groups hold within 0.012 Å, and coordinations are Hoppe's effective ones. A cell's framework is the bonds of the cations on Ti's sites, up to 1.3 times each one's mean length. The cell counts as its phase while it keeps most of the ideal framework's bonds, gains few others, and keeps roughly its shape, so it may be tilted, distorted, or rebuilt around a dopant.", "known_errors": ["Against measurements, where the first method is judged by marks that were set beforehand. In these checks alone, a cell with any polar distortion counts as having a 1/ε of 0, since none of the measured crystals is ferroelectric.", "1/ε of rutile, anatase, SnO₂ and GeO₂ at room temperature, in r²SCAN+rVV10, PBEsol and the LDA: 7 values are off by a mean 27%, 31% and 21%, or with signs −23%, −31% and −19% (mark 20%). That misses.", "1/ε of rutile, titanates and BaZrO₃ under 50 K, in r²SCAN+rVV10, PBEsol and the LDA: 6 values are off by a mean 32%, 49% and 31%, or with signs −27%, −49% and −2.7% (mark 20%). That misses.", "1/ε between undoped oxides or their axes, in r²SCAN+rVV10, PBEsol and the LDA: 20 changes are off by 23%, 24% and 26% of their mean size (mark 50%); the sign is right in 20, 20 and 20 of 20 (mark 80%). That passes. Scored again afterwards, with each polar cell's own permittivity: 20 changes are off by 24%, 26% and 26% of their mean size; the sign is right in 20, 19 and 20 of 20.", "SrTiO₃'s permittivity between ±1 MV/cm at room temperature, from a fit that is probably extrapolated, and which of two directions in rutile a field lowers more, in r²SCAN+rVV10, PBEsol and the LDA: 1 value is off by 39%, 54% and 17%, or with signs 39%, 54% and 17% (mark 30%); the sign is right in 1, 1 and 1 of 1 (mark 100%). That misses.", "Undoped oxides' soft modes at room temperature, in r²SCAN+rVV10, PBEsol and the LDA: 11 values are off by a mean 17%, 27% and 15%, or with signs −14%, −27% and −9% (mark 15%). That misses.", "Undoped oxides' lattice constants at room temperature, in r²SCAN+rVV10, PBEsol and the LDA: 12 values are off by a mean 0.2%, 0.3% and 1.2%, or with signs −0.2%, −0.3% and −1.2% (mark 0.5%). That passes.", "Undoped oxides' optical permittivity, which for the first method is PBEsol's on its structure, in r²SCAN+rVV10, PBEsol and the LDA: 7 values are off by a mean 15%, 16% and 15%, or with signs 15%, 16% and 15% (mark 10%). That misses.", "Undoped oxides' gaps, mostly optical ones, in HSE06, the dielectric-dependent hybrid, r²SCAN+rVV10, PBEsol and the LDA: 18 values are off by a mean 8%, 6%, 29%, 42% and 40%, or with signs −2.6%, 3.0%, −29%, −42% and −40% (mark 10%); 11 changes are off by 38%, 20%, 38%, 48% and 43% of their mean size (mark 50%); the sign is right in 10, 11, 10, 9 and 10 of 11 (mark 80%). That passes.", "No superlattice has a check against measurements.", "A ferroelectric cell's permittivity is that of one frozen domain. So a dopant or strain that makes it more polar can lower it here, and yet raise it at room temperature, by bringing the Curie point nearer. No such permittivity has a check against measurements.", "A finer k-mesh moved a soft mode's force constant by up to 0.1 eV/Å² in rutile, anatase and SrTiO₃, which is about 3% of a permittivity of 100, and 30% of one of 1,000. Equivalent axes can differ by as much. Four cases were repeated whole on finer meshes, which moved their gaps by under 1%.", "In the first 63 repeats in Quantum ESPRESSO, with other potentials, PBEsol's 1/ε differed by a median 3%. Soft crystals differed more: KTaO₃'s permittivity was about 330 here and 2,500 there, and BaO's 109 and 75.", "The learned potential slightly favours polar forms. Of the first 135 cells that were searched again from another seed, two ended lower, by 1 and 4 meV per formula unit. "], "static_permittivity_normal_to_the_layers": {"r²SCAN+rVV10": 20.3, "PBEsol": 21.3, "LDA": 20.0}, "static_permittivity_along_a_b_c": {"r²SCAN+rVV10": [46.3, 46.3, 20.4], "PBEsol": [50.6, 50.6, 21.4], "LDA": [51.0, 51.0, 20.1]}, "mean_static_permittivity": {"r²SCAN+rVV10": 37.7, "PBEsol": 40.8, "LDA": 40.7}, "principal_static_permittivities": {"r²SCAN+rVV10": [18.4, 44.6, 50.0], "PBEsol": [19.3, 48.3, 54.9], "LDA": [18.1, 48.5, 55.5]}, "optical_permittivity_along_a_b_c": {"PBEsol on the r²SCAN+rVV10 structure": [5.69, 5.69, 5.25], "PBEsol": [5.66, 5.66, 5.24], "LDA": [5.81, 5.81, 5.29]}, "normal to the layers": {"static_permittivity's_numerical_range": {"r²SCAN+rVV10": [20.2, 20.5], "PBEsol": [21.2, 21.5], "LDA": [19.9, 20.2]}, "permittivity_between_fields_of_±1_MV_per_cm": {"r²SCAN+rVV10": 20.3, "PBEsol": 21.3, "LDA": 20.1}, "polarisation_gained_in_each_field_uC_per_cm2": {"r²SCAN+rVV10": [1.71, 1.71], "PBEsol": [1.8, 1.8], "LDA": [1.69, 1.69]}, "energy_stored_in_each_field_J_per_cm3": {"r²SCAN+rVV10": [0.85, 0.85], "PBEsol": [0.9, 0.9], "LDA": [0.84, 0.84]}}, "soft_mode_along_a_b_c_per_cm": {"r²SCAN+rVV10": [225, 225, 141], "PBEsol": [213, 213, 135], "LDA": [227, 227, 231]}, "its_share_of_the_ions'_permittivity": {"r²SCAN+rVV10": [0.18, 0.18, 0.12], "PBEsol": [0.19, 0.19, 0.12], "LDA": [0.13, 0.13, 0.11]}, "the_cell's_lowest_and_highest_optical_vibration_per_cm": {"PBEsol": [40, 864]}, "gap_eV": {"r²SCAN+rVV10": 2.75, "PBEsol": 2.39, "LDA": 2.28, "HSE06": 3.92, "dielectric-dependent hybrid": 4.0}, "dielectric-dependent_hybrid's_share_of_exact_exchange": 0.18, "space_group": {"r²SCAN+rVV10": "C2/c", "PBEsol": "C2/c", "LDA": "C2/c"}, "a_b_c_A": {"r²SCAN+rVV10": [3.863, 3.863, 9.821], "PBEsol": [3.861, 3.861, 9.842], "LDA": [3.826, 3.826, 9.785]}, "angles_deg": {"r²SCAN+rVV10": [89.8, 90.2, 90.0], "PBEsol": [89.9, 90.1, 90.0], "LDA": [89.8, 90.2, 90.0]}, "volume_per_formula_unit_A3": {"r²SCAN+rVV10": 36.64, "PBEsol": 36.68, "LDA": 35.8}, "mean_polar_shift_of_Ti_along_a_b_c_A": {"r²SCAN+rVV10": [0.0, 0.0, 0.0], "PBEsol": [0.0, 0.0, 0.0], "LDA": [0.0, 0.0, 0.0]}, "what_explains_them_in_r²SCAN+rVV10": {"by_element": {"Ti": {"mean_bond_A": 1.953, "shortest_bond_A": 1.858, "coordination": 5.8, "largest_shift_A": 0.15, "mean_PBEsol_born_charge_along_a_b_c_e": [6.2, 6.2, 5.19]}, "Hf": {"mean_bond_A": 2.046, "shortest_bond_A": 2.01, "coordination": 5.8, "largest_shift_A": 0.01, "mean_PBEsol_born_charge_along_a_b_c_e": [5.13, 5.13, 5.65]}, "O": {"largest_shift_A": 0.15, "mean_PBEsol_born_charge_along_a_b_c_e": [-2.92, -2.92, -2.67]}}, "framework's_bonds": {"ideal": 72, "lost": 0, "new": 0}, "valence_edge": {"over_the_mean_potential_at_the_oxygen_cores_eV": 122.26, "elements'_shares": {"O": 0.97}}, "conduction_edge": {"over_the_mean_potential_at_the_oxygen_cores_eV": 125.01, "elements'_shares": {"Ti": 0.93, "O": 0.06}}}, "changes": {"from": "anatase TiO₂, stress-free", "1000 over the mean static permittivity": {"r²SCAN+rVV10": 5.5, "PBEsol": 5.2, "LDA": 2.2, "methods_agree_on_the_sign": "yes"}, "the gap, in eV": {"r²SCAN+rVV10": 0.2, "PBEsol": 0.25, "LDA": 0.17, "HSE06": 0.23, "dielectric-dependent hybrid": 0.5, "methods_agree_on_the_sign": "yes"}}, "r²SCAN+rVV10_structure": {"cell_A": [[3.863, 3.863, 0.0], [3.863, -3.863, -0.012], [-1.909, -1.954, -14.732]], "fractional_positions": {"Ti": "0.1536 0.7348 0.8395; 0.1859 0.4848 0.3395; 0.9808 0.2652 0.4939; 0.6536 0.2348 0.8395; 0.6859 0.9848 0.3395; 0.0131 0.0152 0.9939; 0.4808 0.7652 0.4939; 0.5131 0.5152 0.9939", "Hf": "0.3306 0.0000 0.6667; 0.3361 0.2500 0.1667; 0.8306 0.5000 0.6667; 0.8361 0.7500 0.1667", "O": "0.4307 0.5003 0.8621; 0.1004 0.7494 0.7049; 0.2360 0.7497 0.9712; 0.1045 0.4994 0.2049; 0.0622 0.2506 0.6284; 0.2352 0.4997 0.4712; 0.9307 0.0003 0.8621; 0.6004 0.2494 0.7049; 0.7360 0.2497 0.9712; 0.4050 0.0002 0.8130; 0.2587 0.9998 0.5204; 0.6045 0.9994 0.2049; 0.2616 0.2498 0.0204; 0.4079 0.2502 0.3130; 0.7352 0.9997 0.4712; 0.0662 0.0006 0.1284; 0.4314 0.7503 0.3621; 0.5622 0.7506 0.6284; 0.9050 0.5002 0.8130; 0.7587 0.4998 0.5204; 0.9314 0.2503 0.3621; 0.7616 0.7498 0.0204; 0.9079 0.7502 0.3130; 0.5662 0.5006 0.1284"}}, "run_times": ["a search with the learned potential PET-MAD (36 atoms): 242 s on 16 vCPUs (AMD EPYC).", "PBEsol relaxation in VASP, 3 runs (36 atoms): 375 to 997 s each on 32 vCPUs (Intel Xeon).", "PBEsol forces on displaced atoms in VASP, 4 runs (36 atoms): 996 to 2,057 s each on 32 vCPUs (AMD EPYC).", "r²SCAN+rVV10 relaxation in VASP, 2 runs (36 atoms): 743 to 2,412 s each on 32 vCPUs (AMD EPYC).", "PBEsol permittivity and Born charges by perturbation theory in VASP, 2 runs (36 atoms): 1,994 to 3,532 s each on 32 vCPUs (AMD EPYC).", "r²SCAN+rVV10 forces on displaced atoms in VASP, 5 runs (36 atoms): 953 to 1,958 s each on 32 vCPUs (AMD EPYC, Intel Xeon).", "r²SCAN+rVV10 relaxation under constant forces in VASP, 2 runs (36 atoms): 1,099 to 1,818 s each on 32 vCPUs (AMD EPYC).", "r²SCAN+rVV10 levels on a fine mesh in VASP (36 atoms): 306 s on 32 vCPUs (Intel Xeon).", "PBEsol relaxation under constant forces in VASP (36 atoms): 540 s on 32 vCPUs (AMD EPYC).", "PBEsol levels on a fine mesh in VASP, 2 runs (36 atoms): 173 to 271 s each on 32 vCPUs (AMD EPYC, Intel Xeon).", "LDA relaxation in VASP, 3 runs (36 atoms): 1,064 to 1,313 s each on 32 vCPUs (AMD EPYC).", "LDA forces on displaced atoms in VASP, 3 runs (36 atoms): 474 to 945 s each on 32 vCPUs (AMD EPYC, Intel Xeon).", "LDA permittivity and Born charges by perturbation theory in VASP (36 atoms): 3,572 s on 32 vCPUs (Intel Xeon).", "LDA relaxation under constant forces in VASP (36 atoms): 531 s on 32 vCPUs (Intel Xeon).", "LDA levels on a fine mesh in VASP (36 atoms): 281 s on 32 vCPUs (AMD EPYC).", "HSE06 single point in VASP (36 atoms): 2,336 s on 32 vCPUs (AMD EPYC).", "dielectric-dependent hybrid single point in VASP (36 atoms): 1,885 s on 32 vCPUs (Intel Xeon)."]}